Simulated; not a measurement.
{"material": "amorphous SiO₂/largely crystalline HfO₂ with an oxide layer of 75% Ca and 25% Zr", "family": "dipole layers between amorphous silica and largely crystalline hafnia", "design": {"dopant": "Ca", "codopant": "Zr", "share": 25}, "added_cations_1e14_per_cm2": {"Ca": 5.44, "Zr": 1.81}, "method": "Learned potentials made this structure. NEP89 quenched the two films, and PET-MAD relaxed them, and then, with every mass set to 25 u, melted the middle of the stack at 5000 K, held it at 3200 K for 4.5 ps, cooled it to 1400 K in 9 ps and then to 100 K, and relaxed it. r²SCAN at 500 eV (PAW, Γ point, dipole correction) then relaxed it for up to 12 steps, towards 0.12 eV/Å. Atoms tagged 0 stayed where the potentials put them, and those tagged 2 moved as one body. The undoped stacks' and crystalline oxides' values were calculated beforehand in the DFT code, with the same PAW files. A threshold shift is the vacuum step of a blank, which is the same stack with a layer of HfO₂, less this stack's.", "check_against_measurements": "This method missed its check: for six elements, differences between mean shifts were 0.32 V off, where 0.25 was allowed and predicting no change gives 0.44. That supports a large change's direction, and not its size. The other quantities are unchecked. No measured shift was compared for Ca. No measured shift was compared for Zr.", "limits": "There is no silicon channel, gate metal or fixed charge, and the layer was put at the interface by hand. The potentials have no explicit long-range electrostatics. PET-MAD's energies favour large dipoles more than r²SCAN's do, so it probably exaggerates differences between layers. The slab's free faces can set its gap. The melt's height is fixed by an assumed volume for each oxide, which the added thickness mostly repeats.", "note": "This is one small glass. Its step scatters from glass to glass by 0.6 to 1.2 V, depending on the layer, so only the mean of many is a prediction. A state's shares are as the DFT code divides it among the atoms, and another division would give other shares.", "zero_of_the_shifts": "The blank only adds HfO₂ to HfO₂, which should shift nothing, yet its vacuum step lies 0.26 ± 0.05 V from that of the stack with no layer, for an unknown cause. So the zero of these shifts is unsure by about that much, and those from the blank were mostly more negative than the measured ones.", "threshold_shift_of_all_cells_V": {"mean": -0.646, "standard_error": 0.07, "cells": 127, "mean_from_the_stack_with_no_layer": -0.382}, "r2SCAN": {"vacuum_step_hafnia_less_silica_eV": -1.323, "slab_gap_eV": 3.556, "highest_filled_state_shares": {"O": 0.91, "Si": 0.0, "Hf": 0.0, "Ca": 0.08, "Zr": 0.0}, "lowest_empty_state_shares": {"O": 0.38, "Si": 0.0, "Hf": 0.62, "Ca": 0.0, "Zr": 0.0}, "threshold_shift_V": 0.296, "largest_force_left_eV_per_angstrom": 0.114, "dopants": {"Ca": {"effective_coordination_number": 4.51, "oxygen_bond_angstrom": 2.299, "share_of_its_oxygens_on_Si": 0.52, "share_of_its_oxygens_on_Hf": 0.48}, "Zr": {"effective_coordination_number": 5.15, "oxygen_bond_angstrom": 2.067, "share_of_its_oxygens_on_Si": 0.3, "share_of_its_oxygens_on_Hf": 0.6}}, "Si_O_Si_bridges": 43, "oxygens_on_one_Si": 11, "O_O_bonds": 0}, "structure_from_the_learned_potentials": {"cell_angstrom": [10.5, 10.5, 29.0], "elements": "O Si O Si O O O O O O Si O Si O O O O Si O Si O O O Si O O Si O O O O Si Si Si O O Si O Si O O O O O O O Si Si Si O Si O Si Si O Si O O O O Si O Si Si O O O O O O Si O O Hf O O O O O O O Hf O O Hf O O Hf Hf Hf Hf O O O O O Hf O O O O O Hf O Hf Hf Hf O Hf O Hf Hf O O O Hf O Hf Hf O O O O Hf O O O O O O Hf O O Hf O O Hf O O Hf Hf O O O Ca O O Ca O Zr O Ca Zr Ca O Ca O O Ca O O O", "tags": "100011000101101101011011100110011111000111001110001001111000010000000100112112122211122211122211212112212121122112112112212212222112221121122211111111111111111111", "positions_angstrom": [[0.903, 3.587, 10.133], [8.499, 0.38, 6.547], [6.005, 5.307, 8.139], [9.253, 5.872, 7.082], [5.244, 1.296, 12.38], [6.847, 3.476, 10.082], [2.183, 1.842, 8.328], [8.112, 10.235, 7.99], [0.698, 2.908, 6.408], [6.41, 8.876, 9.278], [9.8, 2.844, 7.255], [0.583, 4.516, 12.588], [0.987, 2.058, 9.487], [5.594, 0.103, 7.521], [2.21, 5.327, 14.188], [7.75, 1.493, 11.832], [1.512, 9.627, 7.997], [6.665, 8.186, 10.699], [10.091, 1.973, 8.591], [9.493, 7.223, 9.892], [4.494, 4.801, 9.889], [7.318, 10.379, 5.535], [6.257, 0.824, 9.94], [3.601, 5.12, 13.343], [6.604, 9.463, 11.816], [7.854, 5.862, 6.25], [1.434, 7.113, 6.233], [6.578, 8.301, 17.654], [4.681, 5.63, 14.409], [1.994, 0.681, 5.968], [9.397, 4.352, 7.621], [4.116, 6.34, 10.513], [10.452, 4.439, 11.131], [0.63, 4.8, 14.263], [4.53, 8.485, 16.343], [5.518, 7.082, 10.932], [5.011, 2.874, 6.332], [5.503, 6.865, 6.032], [4.252, 7.87, 6.04], [8.119, 7.524, 10.778], [3.154, 7.634, 9.835], [1.023, 1.073, 10.74], [9.069, 6.907, 8.346], [4.816, 9.271, 5.324], [0.064, 8.346, 10.068], [6.844, 7.454, 15.043], [5.275, 2.697, 13.262], [2.5, 8.381, 8.388], [2.096, 2.129, 6.723], [8.59, 2.023, 6.525], [6.142, 8.511, 16.007], [5.71, 4.23, 5.751], [5.738, 3.947, 9.016], [7.545, 3.106, 11.485], [5.594, 2.428, 14.812], [6.422, 0.557, 11.534], [10.027, 5.81, 10.495], [1.685, 7.072, 7.852], [0.053, 6.23, 6.114], [9.991, 10.393, 6.241], [1.025, 9.971, 6.466], [3.923, 3.536, 12.993], [6.66, 10.376, 8.703], [6.28, 5.552, 6.538], [3.852, 8.416, 7.507], [5.303, 1.534, 5.45], [3.381, 3.003, 6.298], [5.571, 2.79, 7.877], [1.128, 8.597, 5.638], [9.072, 3.57, 11.492], [5.718, 0.02, 5.898], [2.946, 6.941, 5.547], [1.174, 0.222, 19.806], [8.348, 9.376, 18.262], [6.47, 9.248, 21.856], [8.183, 5.355, 20.006], [10.352, 8.391, 18.637], [6.468, 4.002, 21.857], [10.138, 3.105, 17.869], [8.221, 3.676, 23.668], [8.22, 8.927, 23.669], [4.718, 5.116, 22.151], [8.646, 1.05, 15.211], [4.899, 7.871, 19.632], [10.008, 1.634, 19.59], [9.969, 9.25, 21.853], [1.227, 1.233, 23.616], [8.219, 10.364, 22.143], [1.362, 4.348, 18.163], [2.88, 1.669, 19.485], [8.118, 4.054, 18.054], [9.972, 1.275, 21.662], [4.721, 1.233, 23.615], [2.966, 4.003, 21.858], [3.128, 0.297, 17.96], [6.502, 10.021, 15.444], [4.72, 10.363, 22.144], [4.856, 0.027, 19.991], [1.217, 3.673, 23.676], [8.998, 8.573, 16.417], [1.038, 5.232, 16.378], [6.469, 6.526, 21.666], [2.969, 7.779, 23.248], [8.205, 2.678, 19.596], [2.968, 2.526, 23.243], [10.242, 6.974, 16.31], [9.97, 2.529, 23.244], [6.587, 5.425, 17.806], [1.264, 9.754, 17.715], [1.215, 8.926, 23.67], [1.219, 5.114, 22.15], [9.768, 6.762, 19.622], [6.634, 0.268, 17.91], [2.972, 1.28, 21.656], [8.256, 0.118, 20.02], [3.168, 6.743, 19.599], [4.715, 3.674, 23.672], [6.488, 6.625, 19.444], [4.56, 9.374, 18.317], [9.972, 3.998, 21.857], [8.212, 1.236, 23.613], [1.182, 5.732, 19.831], [1.225, 6.486, 23.62], [1.218, 10.366, 22.143], [8.072, 7.915, 19.683], [2.974, 6.529, 21.663], [2.968, 9.254, 21.861], [9.969, 6.525, 21.666], [8.221, 6.485, 23.621], [3.085, 5.662, 17.963], [6.423, 1.509, 19.551], [6.467, 1.276, 21.657], [4.72, 8.923, 23.669], [6.47, 7.777, 23.248], [1.172, 2.839, 19.858], [6.439, 2.715, 17.793], [9.97, 7.782, 23.245], [4.779, 5.419, 20.036], [2.711, 8.427, 18.61], [6.467, 2.528, 23.241], [8.221, 5.115, 22.148], [4.719, 6.483, 23.625], [10.012, 6.0, 14.526], [4.684, 2.544, 19.76], [1.066, 9.46, 11.534], [1.1, 0.607, 16.201], [9.482, 5.807, 17.857], [10.287, 1.683, 12.704], [0.315, 3.231, 14.679], [6.878, 1.522, 16.11], [3.411, 5.969, 11.942], [4.695, 4.07, 18.142], [10.198, 1.921, 16.136], [3.064, 6.733, 15.938], [6.58, 3.626, 12.705], [8.52, 9.389, 14.298], [8.115, 3.427, 16.128], [10.206, 10.099, 13.055], [6.816, 5.258, 15.003], [9.738, 0.464, 17.902], [1.309, 8.158, 16.328], [2.733, 2.998, 17.879]]}, "structure_after_r2SCAN": {"cell_angstrom": [10.5, 10.5, 29.0], "elements": "O Si O Si O O O O O O Si O Si O O O O Si O Si O O O Si O O Si O O O O Si Si Si O O Si O Si O O O O O O O Si Si Si O Si O Si Si O Si O O O O Si O Si Si O O O O O O Si O O Hf O O O O O O O Hf O O Hf O O Hf Hf Hf Hf O O O O O Hf O O O O O Hf O Hf Hf Hf O Hf O Hf Hf O O O Hf O Hf Hf O O O O Hf O O O O O O Hf O O Hf O O Hf O O Hf Hf O O O Ca O O Ca O Zr O Ca Zr Ca O Ca O O Ca O O O", "tags": "100011000101101101011011100110011111000111001110001001111000010000000100112112122211122211122211212112212121122112112112212212222112221121122211111111111111111111", "positions_angstrom": [[0.972, 3.617, 10.034], [8.499, 0.38, 6.547], [6.005, 5.307, 8.139], [9.253, 5.872, 7.082], [5.406, 1.246, 12.393], [6.88, 3.471, 10.04], [2.183, 1.842, 8.328], [8.112, 10.235, 7.99], [0.698, 2.908, 6.408], [6.437, 8.867, 9.261], [9.8, 2.844, 7.255], [0.72, 4.421, 12.529], [1.001, 2.072, 9.465], [5.594, 0.103, 7.521], [2.387, 5.226, 14.048], [7.881, 1.474, 11.707], [1.512, 9.627, 7.997], [6.744, 8.163, 10.662], [10.091, 1.973, 8.591], [9.574, 7.223, 9.869], [4.511, 4.796, 9.868], [7.318, 10.379, 5.535], [6.248, 0.815, 9.933], [3.75, 5.051, 13.193], [6.745, 9.442, 11.781], [7.854, 5.862, 6.25], [1.434, 7.113, 6.233], [6.749, 8.224, 17.324], [4.876, 5.52, 14.234], [1.994, 0.681, 5.968], [9.397, 4.352, 7.621], [4.169, 6.357, 10.46], [10.57, 4.449, 11.092], [0.812, 4.675, 14.248], [4.696, 8.41, 16.028], [5.585, 7.069, 10.884], [5.011, 2.874, 6.332], [5.503, 6.865, 6.032], [4.252, 7.87, 6.04], [8.196, 7.499, 10.76], [3.192, 7.636, 9.811], [1.053, 1.086, 10.707], [9.069, 6.907, 8.346], [4.816, 9.271, 5.324], [0.124, 8.375, 9.987], [7.008, 7.418, 14.702], [5.396, 2.678, 13.197], [2.5, 8.381, 8.388], [2.096, 2.129, 6.723], [8.59, 2.023, 6.525], [6.299, 8.449, 15.687], [5.71, 4.23, 5.751], [5.738, 3.947, 9.016], [7.656, 3.098, 11.397], [5.665, 2.44, 14.758], [6.544, 0.53, 11.499], [10.163, 5.848, 10.493], [1.685, 7.072, 7.852], [0.053, 6.23, 6.114], [9.991, 10.393, 6.241], [1.025, 9.971, 6.466], [4.063, 3.484, 12.788], [6.66, 10.376, 8.703], [6.28, 5.552, 6.538], [3.852, 8.416, 7.507], [5.303, 1.534, 5.45], [3.381, 3.003, 6.298], [5.571, 2.79, 7.877], [1.128, 8.597, 5.638], [9.158, 3.595, 11.383], [5.718, 0.02, 5.898], [2.946, 6.941, 5.547], [1.397, 0.09, 19.513], [8.537, 9.262, 17.96], [6.696, 9.132, 21.544], [8.396, 5.236, 19.702], [10.566, 8.243, 18.314], [6.694, 3.885, 21.545], [10.344, 2.942, 17.574], [8.447, 3.559, 23.356], [8.446, 8.81, 23.357], [4.944, 4.999, 21.839], [8.821, 0.935, 14.921], [5.109, 7.729, 19.322], [10.229, 1.502, 19.29], [10.195, 9.133, 21.541], [1.453, 1.116, 23.304], [8.445, 10.248, 21.831], [1.562, 4.179, 17.872], [3.108, 1.535, 19.173], [8.354, 3.923, 17.754], [10.198, 1.158, 21.35], [4.947, 1.116, 23.303], [3.192, 3.886, 21.546], [3.339, 0.151, 17.671], [6.645, 9.968, 15.15], [4.946, 10.247, 21.832], [5.082, -0.09, 19.677], [1.443, 3.557, 23.364], [9.164, 8.464, 16.121], [1.15, 5.012, 16.041], [6.695, 6.409, 21.354], [3.195, 7.663, 22.935], [8.444, 2.558, 19.32], [3.195, 2.41, 22.931], [10.393, 6.894, 16.061], [10.196, 2.412, 22.932], [6.833, 5.326, 17.473], [1.488, 9.601, 17.415], [1.441, 8.81, 23.358], [1.445, 4.997, 21.838], [9.98, 6.637, 19.326], [6.902, 0.175, 17.618], [3.198, 1.163, 21.344], [8.49, -0.006, 19.715], [3.384, 6.581, 19.286], [4.941, 3.557, 23.359], [6.698, 6.485, 19.134], [4.766, 9.236, 18.028], [10.198, 3.882, 21.545], [8.438, 1.12, 23.301], [1.399, 5.591, 19.533], [1.451, 6.369, 23.308], [1.444, 10.249, 21.83], [8.278, 7.782, 19.346], [3.2, 6.413, 21.351], [3.194, 9.137, 21.549], [10.195, 6.408, 21.354], [8.447, 6.368, 23.309], [3.252, 5.506, 17.64], [6.65, 1.404, 19.255], [6.694, 1.159, 21.345], [4.946, 8.806, 23.357], [6.696, 7.66, 22.936], [1.402, 2.721, 19.551], [6.68, 2.617, 17.536], [10.196, 7.665, 22.933], [4.998, 5.278, 19.695], [2.931, 8.265, 18.296], [6.693, 2.411, 22.929], [8.447, 4.998, 21.836], [4.946, 6.366, 23.313], [10.11, 5.872, 14.351], [4.894, 2.429, 19.415], [1.197, 9.453, 11.447], [1.336, 0.392, 15.878], [9.723, 5.661, 17.584], [10.294, 1.629, 12.585], [0.525, 3.052, 14.515], [7.077, 1.435, 15.842], [3.482, 5.987, 11.879], [4.9, 3.93, 17.742], [10.418, 1.69, 15.872], [3.28, 6.66, 15.683], [6.73, 3.574, 12.666], [8.615, 9.246, 13.986], [8.311, 3.324, 15.833], [10.302, 10.034, 12.89], [7.068, 5.209, 14.748], [9.977, 0.314, 17.61], [1.5, 8.008, 16.028], [2.927, 2.842, 17.548]]}, "run_times": ["melt and quench of 2 cells with the learned potential PET-MAD, 64 runs (162 atoms): 1,955 to 5,903 s each on 4 vCPUs (AMD EPYC, Intel Xeon).", "r²SCAN relaxation, 127 runs (162 atoms): 81 to 926 s each on 16 vCPUs (AMD EPYC, Intel Xeon).", "HSE06 single point, 4 runs (162 atoms): 489 to 983 s each on 16 vCPUs (AMD EPYC, Intel Xeon)."]}